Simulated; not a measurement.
{"material": "monolayer GeS on NiSi₂(110)", "family": "contacts to monolayer semiconductors", "design": {"channel": "GeS", "contact": "NiSi2", "face": "(110)"}, "system": "monolayer GeS on NiSi₂(110)", "channel": "GeS", "contact": "NiSi₂", "contact_structure": "fluorite", "contact_face": "(110)", "method": "One unstrained sheet on a slab of the contact, relaxed in r²SCAN+rVV10 by our DFT code, with 0.1 eV of Gaussian smearing, from a structure that the learned potential PET-MAD had chosen and relaxed. The free sheet's HSE06 band edges, with spin–orbit shifts from r²SCAN in VASP, are placed by the electrostatic potential at the sheet's innermost atoms. The values are the cells' weighted mean.", "check_against_measurements": {"summary": "Against published spectra of 18 monolayers on clean conductors (such as those of Bruix et al.), hole barriers were 0.20 eV off (root mean square, and 0.64 at worst), and the change from one channel to another 0.13 eV off, while three monolayer transistors' electron barriers (Xing et al. and Liu et al.) were 0.16 to 0.63 eV under the calculated ones. The change from one contact to another is much less sure: in those spectra it was 0.23 eV off, no better than predicting no change (0.20), and in devices, mostly of thicker flakes that were calculated as one sheet, it was 0.34 eV off against 0.42, a gain that rests on one laboratory's series, with only 5 of 14 large calculated changes measured at half their size or more. One more measured contact gave no result, as its relaxation didn't settle. A later comparison, with one spectrum each of MoSSe, WSSe, PtTe₂, phosphorene, arsenene and PbI₂ (such as that of Sakano et al.), was worse: their hole barriers were 0.38 eV off (0.73 for phosphorene), and a change of channel 0.41 eV, against 0.73 for predicting none. Beyond those, only the dichalcogenides of Mo and W, PtSe₂, InSe and GaSe were compared. The other properties, the metallic compounds and most of the other contacts weren't.", "properties": {"electron barrier": {"bar": "missed, with an error of 0.23 eV in a change of contact in spectra, against 0.20 for predicting no change, though it met the bar in devices and, over all the spectra, for a change of channel", "least_change_taken_as_resolved": "0.45 eV"}, "hole barrier": {"bar": "missed, with an error of 0.23 eV in a change of contact in spectra, against 0.20 for predicting no change, though it met the bar in devices and, over all the spectra, for a change of channel", "least_change_taken_as_resolved": "0.45 eV"}}, "failed": {"a barrier's change between two contacts, against spectra": "an error in a change of 0.23 eV, against a bar of 0.40 and 0.20 for predicting no change, though it beat that against devices"}}, "limits": "This is an ideal, clean and static contact to an undoped sheet, unlike a metal that is evaporated straight onto one. The free sheet's edges are moved rigidly, which leaves out the contact's screening of the gap and the mixing of their states. Barriers read from transistors can be far lower. Only pure Fe, Co and Ni have spin, and no charge density wave is looked for, though a contact's free top layer can relax into one. The sheet can shift one thin slab's work function by up to about 0.3 eV.", "caution": "Some of these results are doubtful; see the notes after them.", "definitions": "The electron barrier is the sheet's conduction edge less the Fermi level, and the hole barrier the Fermi level less its valence edge. The spacing is between the two facing planes of atoms. The work of separation parts the two without letting either relax.", "free_sheet": {"structure": "puckered", "lattice_A": [3.532, 4.607], "ionisation_energy_eV": 5.555, "electron_affinity_eV": 3.155}, "values": {"electron_barrier_eV": 1.21, "hole_barrier_eV": 1.189, "work_function_of_slab_underside_eV": 4.911, "vacuum_level_change_on_adding_sheet_eV": -0.437, "rigid_work_of_separation_J_per_m2": 0.568, "spacing_between_outer_planes_A": 2.835}, "cells": [{"contact_thickness": "5 planes", "contact_strains": [0.0196, -0.0236], "area_A2": 162.73, "weight": 0.5, "values": {"electron_barrier_eV": 1.268, "hole_barrier_eV": 1.132, "work_function_of_slab_underside_eV": 4.985, "vacuum_level_change_on_adding_sheet_eV": -0.449, "rigid_work_of_separation_J_per_m2": 0.567, "spacing_between_outer_planes_A": 2.836}, "largest_force_eV_per_A": 0.032, "structure_from_learned_potential": {"cell_A": [[7.065, 9.213, 0.0], [-14.13, 4.607, 0.0], [0.0, 0.0, 27.284]], "symbols": ["Ge", "Ge", "S", "S", "Ge", "Ge", "S", "S", "Ge", "Ge", "S", "S", "Ge", "Ge", "S", "S", "Ge", "Ge", "S", "S", "Ge", "Ge", "S", "S", "Ge", "Ge", "S", "S", "Ge", "Ge", "S", "S", "Ge", "Ge", "S", "S", "Ge", "Ge", "S", "S", "Si", "Si", "Si", "Si", "Si", "Si", "Si", "Si", "Si", "Si", "Si", "Si", "Si", "Si", "Si", "Si", "Ni", "Ni", "Ni", "Ni", "Ni", "Ni", "Ni", "Ni", "Si", "Si", "Si", "Si", "Si", "Si", "Si", "Si", "Si", "Si", "Si", "Si", "Si", "Si", "Si", "Si", "Ni", "Ni", "Ni", "Ni", "Ni", "Ni", "Ni", "Ni", "Si", "Si", "Si", "Si", "Si", "Si", "Si", "Si", "Si", "Si", "Si", "Si", "Si", "Si", "Si", "Si", "Ni", "Ni", "Ni", "Ni", "Ni", "Ni", "Ni", "Ni", "Si", "Si", "Si", "Si", "Si", "Si", "Si", "Si", "Si", "Si", "Si", "Si", "Si", "Si", "Si", "Si", "Ni", "Ni", "Ni", "Ni", "Ni", "Ni", "Ni", "Ni", "Si", "Si", "Si", "Si", "Si", "Si", "Si", "Si", "Si", "Si", "Si", "Si", "Si", "Si", "Si", "Si", "Ni", "Ni", "Ni", "Ni", "Ni", "Ni", "Ni", "Ni"], "positions_A": [[-15.386, 14.088, 17.577], [-13.659, 16.421, 20.247], [-15.434, 14.833, 19.957], [-13.568, 16.868, 17.858], [-11.849, 14.157, 17.6], [-10.09, 16.468, 20.284], [-11.857, 14.84, 19.977], [-10.084, 17.098, 17.949], [-11.897, 18.6, 17.483], [-10.193, 21.081, 20.192], [-11.932, 19.453, 19.807], [-10.13, 21.744, 17.832], [-8.32, 14.201, 17.538], [-6.476, 16.467, 20.125], [-8.279, 14.901, 19.898], [-6.614, 17.266, 17.866], [-8.42, 18.84, 17.648], [-6.578, 21.108, 20.267], [-8.376, 19.498, 19.982], [-6.566, 21.704, 17.918], [-4.76, 9.617, 17.578], [-3.047, 11.86, 20.208], [-4.81, 10.257, 19.942], [-3.104, 12.305, 17.794], [-4.812, 13.918, 17.188], [-2.975, 16.356, 19.905], [-4.778, 14.894, 19.452], [-3.057, 17.328, 17.744], [-4.851, 18.897, 17.569], [-3.007, 21.144, 20.253], [-4.785, 19.533, 19.934], [-3.006, 21.779, 17.899], [-1.243, 13.554, 17.104], [0.374, 16.377, 19.98], [-1.278, 14.814, 19.241], [0.516, 17.262, 17.748], [-1.251, 18.947, 17.558], [0.533, 21.136, 20.207], [-1.24, 19.539, 19.948], [0.484, 21.704, 17.808], [1.747, 5.11, 14.769], [-0.042, -0.126, 14.657], [-1.787, 6.214, 14.715], [-3.588, 1.063, 14.713], [-5.316, 7.407, 14.659], [-7.067, 2.226, 14.658], [-8.852, 8.552, 14.674], [-10.618, 3.308, 14.662], [0.913, 2.705, 14.701], [-7.93, 11.325, 14.691], [-2.627, 3.814, 14.682], [2.659, 7.849, 14.665], [-6.101, 5.03, 14.705], [-0.854, 9.066, 14.731], [-9.691, 6.206, 14.671], [-4.396, 10.17, 14.781], [-1.319, 1.85, 14.615], [3.974, 5.902, 14.568], [-4.86, 3.038, 14.572], [0.422, 7.064, 14.597], [-8.378, 4.229, 14.724], [-3.085, 8.201, 14.606], [-11.91, 5.294, 14.791], [-6.627, 9.365, 14.572], [4.416, 7.198, 12.796], [-11.481, 6.622, 12.796], [0.883, 8.35, 12.796], [-0.883, 3.167, 12.796], [-2.649, 9.501, 12.796], [-4.416, 4.319, 12.796], [-6.182, 10.653, 12.796], [-7.948, 5.47, 12.796], [-10.598, 9.213, 12.796], [-5.299, 13.244, 12.796], [0.0, 5.758, 12.796], [5.299, 9.789, 12.796], [-3.532, 6.91, 12.796], [1.766, 10.941, 12.796], [-7.065, 8.062, 12.796], [-1.766, 12.093, 12.796], [1.325, 3.887, 12.659], [-7.506, 12.524, 12.659], [-2.208, 5.039, 12.659], [3.091, 9.07, 12.659], [-5.74, 6.19, 12.659], [-0.442, 10.221, 12.659], [-9.273, 7.342, 12.659], [-3.974, 11.373, 12.659], [7.065, 9.213, 10.838], [-8.831, 8.638, 10.838], [3.532, 10.365, 10.838], [1.766, 5.182, 10.838], [0.0, 11.517, 10.838], [-1.766, 6.334, 10.838], [-3.532, 12.668, 10.838], [-5.299, 7.486, 10.838], [-7.948, 11.229, 10.838], [-9.714, 6.046, 10.838], [2.649, 7.774, 10.838], [0.883, 2.591, 10.838], [-0.883, 8.926, 10.838], [-2.649, 3.743, 10.838], [-4.416, 10.077, 10.838], [-6.182, 4.895, 10.838], [3.974, 5.902, 10.856], [-11.922, 5.326, 10.856], [0.442, 7.054, 10.856], [-1.325, 1.872, 10.856], [-3.091, 8.206, 10.856], [-4.857, 3.023, 10.856], [-6.623, 9.357, 10.856], [-8.39, 4.175, 10.856], [-11.481, 6.622, 8.917], [-6.182, 10.653, 8.917], [-0.883, 3.167, 8.917], [4.416, 7.198, 8.917], [-4.416, 4.319, 8.917], [0.883, 8.35, 8.917], [-7.948, 5.47, 8.917], [-2.649, 9.501, 8.917], [-5.299, 13.244, 8.917], [-7.065, 8.062, 8.917], [5.299, 9.789, 8.917], [-10.598, 9.213, 8.917], [1.766, 10.941, 8.917], [0.0, 5.758, 8.917], [-1.766, 12.093, 8.917], [-3.532, 6.91, 8.917], [-7.506, 12.524, 9.005], [-9.273, 7.342, 9.005], [3.091, 9.07, 9.005], [1.325, 3.887, 9.005], [-0.442, 10.221, 9.005], [-2.208, 5.039, 9.005], [-3.974, 11.373, 9.005], [-5.74, 6.19, 9.005], [-8.831, 8.638, 7.0], [-3.532, 12.668, 7.0], [1.766, 5.182, 7.0], [-7.065, 13.82, 7.0], [-1.766, 6.334, 7.0], [3.532, 10.365, 7.0], [-5.299, 7.486, 7.0], [0.0, 11.517, 7.0], [-9.714, 6.046, 7.0], [-4.416, 10.077, 7.0], [0.883, 2.591, 7.0], [-7.948, 11.229, 7.0], [-2.649, 3.743, 7.0], [2.649, 7.774, 7.0], [-6.182, 4.895, 7.0], [-0.883, 8.926, 7.0], [-11.922, 5.326, 7.128], [-6.623, 9.357, 7.128], [-1.325, 1.872, 7.128], [3.974, 5.902, 7.128], [-4.857, 3.023, 7.128], [0.442, 7.054, 7.128], [-8.39, 4.175, 7.128], [-3.091, 8.206, 7.128]]}, "structure_after_dft": {"cell_A": [[7.065, 9.213, 0.0], [-14.13, 4.607, 0.0], [0.0, 0.0, 27.284]], "symbols": ["Ge", "Ge", "S", "S", "Ge", "Ge", "S", "S", "Ge", "Ge", "S", "S", "Ge", "Ge", "S", "S", "Ge", "Ge", "S", "S", "Ge", "Ge", "S", "S", "Ge", "Ge", "S", "S", "Ge", "Ge", "S", "S", "Ge", "Ge", "S", "S", "Ge", "Ge", "S", "S", "Si", "Si", "Si", "Si", "Si", "Si", "Si", "Si", "Si", "Si", "Si", "Si", "Si", "Si", "Si", "Si", "Ni", "Ni", "Ni", "Ni", "Ni", "Ni", "Ni", "Ni", "Si", "Si", "Si", "Si", "Si", "Si", "Si", "Si", "Si", "Si", "Si", "Si", "Si", "Si", "Si", "Si", "Ni", "Ni", "Ni", "Ni", "Ni", "Ni", "Ni", "Ni", "Si", "Si", "Si", "Si", "Si", "Si", "Si", "Si", "Si", "Si", "Si", "Si", "Si", "Si", "Si", "Si", "Ni", "Ni", "Ni", "Ni", "Ni", "Ni", "Ni", "Ni", "Si", "Si", "Si", "Si", "Si", "Si", "Si", "Si", "Si", "Si", "Si", "Si", "Si", "Si", "Si", "Si", "Ni", "Ni", "Ni", "Ni", "Ni", "Ni", "Ni", "Ni", "Si", "Si", "Si", "Si", "Si", "Si", "Si", "Si", "Si", "Si", "Si", "Si", "Si", "Si", "Si", "Si", "Ni", "Ni", "Ni", "Ni", "Ni", "Ni", "Ni", "Ni"], "positions_A": [[-15.437, 14.124, 17.564], [-13.668, 16.41, 20.241], [-15.44, 14.821, 19.973], [-13.55, 16.88, 17.859], [-11.884, 14.195, 17.581], [-10.089, 16.464, 20.242], [-11.86, 14.838, 19.984], [-10.085, 17.116, 17.91], [-11.888, 18.659, 17.537], [-10.191, 21.087, 20.136], [-11.926, 19.445, 19.869], [-10.163, 21.729, 17.76], [-8.341, 14.22, 17.532], [-6.465, 16.441, 20.116], [-8.29, 14.891, 19.887], [-6.589, 17.243, 17.855], [-8.383, 18.844, 17.65], [-6.598, 21.15, 20.18], [-8.386, 19.516, 19.994], [-6.595, 21.712, 17.812], [-4.799, 9.626, 17.608], [-3.056, 11.849, 20.209], [-4.831, 10.258, 19.976], [-3.132, 12.302, 17.793], [-4.832, 13.958, 17.211], [-2.975, 16.311, 19.922], [-4.789, 14.834, 19.499], [-3.066, 17.272, 17.756], [-4.83, 18.876, 17.596], [-3.025, 21.171, 20.21], [-4.806, 19.564, 19.956], [-3.024, 21.808, 17.857], [-1.254, 13.548, 17.119], [0.358, 16.345, 19.98], [-1.277, 14.75, 19.261], [0.49, 17.237, 17.75], [-1.278, 18.912, 17.573], [0.506, 21.141, 20.187], [-1.266, 19.547, 19.944], [0.46, 21.716, 17.799], [1.739, 5.103, 14.702], [-0.042, -0.122, 14.642], [-1.803, 6.2, 14.691], [-3.576, 1.05, 14.683], [-5.329, 7.392, 14.653], [-7.07, 2.225, 14.672], [-8.858, 8.533, 14.665], [-10.62, 3.311, 14.661], [0.92, 2.706, 14.692], [-7.925, 11.335, 14.686], [-2.621, 3.811, 14.66], [2.677, 7.853, 14.656], [-6.116, 5.018, 14.677], [-0.842, 9.054, 14.668], [-9.697, 6.194, 14.655], [-4.392, 10.176, 14.716], [-1.308, 1.851, 14.616], [3.977, 5.901, 14.582], [-4.861, 3.032, 14.583], [0.423, 7.061, 14.614], [-8.396, 4.219, 14.71], [-3.085, 8.195, 14.638], [-11.912, 5.302, 14.754], [-6.62, 9.364, 14.593], [4.416, 7.198, 12.786], [-11.481, 6.622, 12.786], [0.883, 8.35, 12.786], [-0.883, 3.167, 12.786], [-2.649, 9.501, 12.786], [-4.416, 4.319, 12.786], [-6.182, 10.653, 12.786], [-7.948, 5.47, 12.786], [-10.598, 9.213, 12.786], [-5.299, 13.244, 12.786], [0.0, 5.758, 12.786], [5.299, 9.789, 12.786], [-3.532, 6.91, 12.786], [1.766, 10.941, 12.786], [-7.065, 8.062, 12.786], [-1.766, 12.093, 12.786], [1.325, 3.887, 12.669], [-7.506, 12.524, 12.669], [-2.208, 5.039, 12.669], [3.091, 9.07, 12.669], [-5.74, 6.19, 12.669], [-0.442, 10.221, 12.669], [-9.273, 7.342, 12.669], [-3.974, 11.373, 12.669], [7.065, 9.213, 10.84], [-8.831, 8.638, 10.84], [3.532, 10.365, 10.84], [1.766, 5.182, 10.84], [0.0, 11.517, 10.84], [-1.766, 6.334, 10.84], [-3.532, 12.668, 10.84], [-5.299, 7.486, 10.84], [-7.948, 11.229, 10.84], [-9.714, 6.046, 10.84], [2.649, 7.774, 10.84], [0.883, 2.591, 10.84], [-0.883, 8.926, 10.84], [-2.649, 3.743, 10.84], [-4.416, 10.077, 10.84], [-6.182, 4.895, 10.84], [3.974, 5.902, 10.853], [-11.922, 5.326, 10.853], [0.442, 7.054, 10.853], [-1.325, 1.872, 10.853], [-3.091, 8.206, 10.853], [-4.857, 3.023, 10.853], [-6.623, 9.357, 10.853], [-8.39, 4.175, 10.853], [-11.481, 6.622, 8.922], [-6.182, 10.653, 8.922], [-0.883, 3.167, 8.922], [4.416, 7.198, 8.922], [-4.416, 4.319, 8.922], [0.883, 8.35, 8.922], [-7.948, 5.47, 8.922], [-2.649, 9.501, 8.922], [-5.299, 13.244, 8.922], [-7.065, 8.062, 8.922], [5.299, 9.789, 8.922], [-10.598, 9.213, 8.922], [1.766, 10.941, 8.922], [0.0, 5.758, 8.922], [-1.766, 12.093, 8.922], [-3.532, 6.91, 8.922], [-7.506, 12.524, 9.0], [-9.273, 7.342, 9.0], [3.091, 9.07, 9.0], [1.325, 3.887, 9.0], [-0.442, 10.221, 9.0], [-2.208, 5.039, 9.0], [-3.974, 11.373, 9.0], [-5.74, 6.19, 9.0], [-8.831, 8.638, 7.036], [-3.532, 12.668, 7.036], [1.766, 5.182, 7.036], [-7.065, 13.82, 7.036], [-1.766, 6.334, 7.036], [3.532, 10.365, 7.036], [-5.299, 7.486, 7.036], [0.0, 11.517, 7.036], [-9.714, 6.046, 7.036], [-4.416, 10.077, 7.036], [0.883, 2.591, 7.036], [-7.948, 11.229, 7.036], [-2.649, 3.743, 7.036], [2.649, 7.774, 7.036], [-6.182, 4.895, 7.036], [-0.883, 8.926, 7.036], [-11.922, 5.326, 7.127], [-6.623, 9.357, 7.127], [-1.325, 1.872, 7.127], [3.974, 5.902, 7.127], [-4.857, 3.023, 7.127], [0.442, 7.054, 7.127], [-8.39, 4.175, 7.127], [-3.091, 8.206, 7.127]]}}, {"contact_thickness": "6 planes", "contact_strains": [0.0196, -0.0236], "area_A2": 162.73, "weight": 0.5, "values": {"electron_barrier_eV": 1.153, "hole_barrier_eV": 1.247, "work_function_of_slab_underside_eV": 4.838, "vacuum_level_change_on_adding_sheet_eV": -0.424, "rigid_work_of_separation_J_per_m2": 0.57, "spacing_between_outer_planes_A": 2.833}, "largest_force_eV_per_A": 0.039, "structure_from_learned_potential": {"cell_A": [[7.065, 9.213, 0.0], [-14.13, 4.607, 0.0], [0.0, 0.0, 29.182]], "symbols": ["Ge", "Ge", "S", "S", "Ge", "Ge", "S", "S", "Ge", "Ge", "S", "S", "Ge", "Ge", "S", "S", "Ge", "Ge", "S", "S", "Ge", "Ge", "S", "S", "Ge", "Ge", "S", "S", "Ge", "Ge", "S", "S", "Ge", "Ge", "S", "S", "Ge", "Ge", "S", "S", "Si", "Si", "Si", "Si", "Si", "Si", "Si", "Si", "Si", "Si", "Si", "Si", "Si", "Si", "Si", "Si", "Ni", "Ni", "Ni", "Ni", "Ni", "Ni", "Ni", "Ni", "Si", "Si", "Si", "Si", "Si", "Si", "Si", "Si", "Si", "Si", "Si", "Si", "Si", "Si", "Si", "Si", "Ni", "Ni", "Ni", "Ni", "Ni", "Ni", "Ni", "Ni", "Si", "Si", "Si", "Si", "Si", "Si", "Si", "Si", "Si", "Si", "Si", "Si", "Si", "Si", "Si", "Si", "Ni", "Ni", "Ni", "Ni", "Ni", "Ni", "Ni", "Ni", "Si", "Si", "Si", "Si", "Si", "Si", "Si", "Si", "Si", "Si", "Si", "Si", "Si", "Si", "Si", "Si", "Ni", "Ni", "Ni", "Ni", "Ni", "Ni", "Ni", "Ni", "Si", "Si", "Si", "Si", "Si", "Si", "Si", "Si", "Si", "Si", "Si", "Si", "Si", "Si", "Si", "Si", "Ni", "Ni", "Ni", "Ni", "Ni", "Ni", "Ni", "Ni", "Si", "Si", "Si", "Si", "Si", "Si", "Si", "Si", "Si", "Si", "Si", "Si", "Si", "Si", "Si", "Si", "Ni", "Ni", "Ni", "Ni", "Ni", "Ni", "Ni", "Ni"], "positions_A": [[-20.667, 14.14, 18.994], [-19.056, 16.981, 21.858], [-20.701, 15.409, 21.119], [-18.912, 17.866, 19.627], [-17.184, 14.592, 19.389], [-15.488, 17.069, 22.083], [-17.231, 15.445, 21.704], [-15.427, 17.73, 19.719], [-17.119, 19.429, 19.469], [-15.406, 21.663, 22.1], [-17.172, 20.061, 21.837], [-15.464, 22.107, 19.686], [-13.718, 14.821, 19.554], [-11.875, 17.091, 22.159], [-13.674, 15.478, 21.884], [-11.867, 17.68, 19.808], [-13.616, 19.285, 19.471], [-11.888, 21.616, 22.137], [-13.663, 20.026, 21.849], [-11.792, 22.07, 19.752], [-10.107, 9.899, 19.076], [-8.266, 12.344, 21.785], [-10.069, 10.879, 21.334], [-8.351, 13.322, 19.628], [-10.148, 14.888, 19.464], [-8.308, 17.129, 22.148], [-10.082, 15.513, 21.831], [-8.306, 17.758, 19.791], [-10.086, 19.349, 19.498], [-8.32, 21.654, 22.182], [-10.091, 20.028, 21.872], [-8.317, 22.291, 19.852], [-6.551, 14.948, 19.453], [-4.762, 17.124, 22.099], [-6.536, 15.526, 21.844], [-4.814, 17.689, 19.698], [-6.557, 19.396, 19.425], [-4.706, 21.659, 22.012], [-6.509, 20.091, 21.782], [-4.846, 22.464, 19.758], [1.724, 5.05, 16.534], [-0.026, -0.094, 16.551], [-1.82, 6.241, 16.588], [-3.555, 1.073, 16.644], [-5.304, 7.403, 16.536], [-7.088, 2.181, 16.591], [-8.854, 8.487, 16.539], [-10.618, 3.366, 16.54], [0.904, 2.692, 16.57], [-7.923, 11.391, 16.547], [-2.634, 3.828, 16.548], [2.682, 7.893, 16.579], [-6.151, 5.037, 16.602], [-0.856, 9.006, 16.564], [-9.693, 6.144, 16.656], [-4.338, 10.215, 16.578], [-1.326, 1.872, 16.466], [3.986, 5.87, 16.682], [-4.875, 3.033, 16.493], [0.448, 7.032, 16.514], [-8.386, 4.17, 16.505], [-3.092, 8.222, 16.469], [-11.927, 5.332, 16.471], [-6.613, 9.412, 16.617], [4.416, 7.198, 14.696], [-11.481, 6.622, 14.696], [0.883, 8.35, 14.696], [-0.883, 3.167, 14.696], [-2.649, 9.501, 14.696], [-4.416, 4.319, 14.696], [-6.182, 10.653, 14.696], [-7.948, 5.47, 14.696], [-10.598, 9.213, 14.696], [-5.299, 13.244, 14.696], [0.0, 5.758, 14.696], [5.299, 9.789, 14.696], [-3.532, 6.91, 14.696], [1.766, 10.941, 14.696], [-7.065, 8.062, 14.696], [-1.766, 12.093, 14.696], [1.325, 3.887, 14.52], [-7.506, 12.524, 14.52], [-2.208, 5.039, 14.52], [3.091, 9.07, 14.52], [-5.74, 6.19, 14.52], [-0.442, 10.221, 14.52], [-9.273, 7.342, 14.52], [-3.974, 11.373, 14.52], [7.065, 9.213, 12.709], [-8.831, 8.638, 12.709], [3.532, 10.365, 12.709], [1.766, 5.182, 12.709], [0.0, 11.517, 12.709], [-1.766, 6.334, 12.709], [-3.532, 12.668, 12.709], [-5.299, 7.486, 12.709], [-7.948, 11.229, 12.709], [-9.714, 6.046, 12.709], [2.649, 7.774, 12.709], [0.883, 2.591, 12.709], [-0.883, 8.926, 12.709], [-2.649, 3.743, 12.709], [-4.416, 10.077, 12.709], [-6.182, 4.895, 12.709], [3.974, 5.902, 12.766], [-11.922, 5.326, 12.766], [0.442, 7.054, 12.766], [-1.325, 1.872, 12.766], [-3.091, 8.206, 12.766], [-4.857, 3.023, 12.766], [-6.623, 9.357, 12.766], [-8.39, 4.175, 12.766], [-11.481, 6.622, 10.852], [-6.182, 10.653, 10.852], [-0.883, 3.167, 10.852], [4.416, 7.198, 10.852], [-4.416, 4.319, 10.852], [0.883, 8.35, 10.852], [-7.948, 5.47, 10.852], [-2.649, 9.501, 10.852], [-5.299, 13.244, 10.852], [-7.065, 8.062, 10.852], [5.299, 9.789, 10.852], [-10.598, 9.213, 10.852], [1.766, 10.941, 10.852], [0.0, 5.758, 10.852], [-1.766, 12.093, 10.852], [-3.532, 6.91, 10.852], [-7.506, 12.524, 10.807], [-9.273, 7.342, 10.807], [3.091, 9.07, 10.807], [1.325, 3.887, 10.807], [-0.442, 10.221, 10.807], [-2.208, 5.039, 10.807], [-3.974, 11.373, 10.807], [-5.74, 6.19, 10.807], [-8.831, 8.638, 8.89], [-3.532, 12.668, 8.89], [1.766, 5.182, 8.89], [-7.065, 13.82, 8.89], [-1.766, 6.334, 8.89], [3.532, 10.365, 8.89], [-5.299, 7.486, 8.89], [0.0, 11.517, 8.89], [-9.714, 6.046, 8.89], [-4.416, 10.077, 8.89], [0.883, 2.591, 8.89], [-7.948, 11.229, 8.89], [-2.649, 3.743, 8.89], [2.649, 7.774, 8.89], [-6.182, 4.895, 8.89], [-0.883, 8.926, 8.89], [-11.922, 5.326, 9.03], [-6.623, 9.357, 9.03], [-1.325, 1.872, 9.03], [3.974, 5.902, 9.03], [-4.857, 3.023, 9.03], [0.442, 7.054, 9.03], [-8.39, 4.175, 9.03], [-3.091, 8.206, 9.03], [-6.182, 10.653, 7.0], [-7.948, 5.47, 7.0], [4.416, 7.198, 7.0], [-11.481, 6.622, 7.0], [0.883, 8.35, 7.0], [-0.883, 3.167, 7.0], [-2.649, 9.501, 7.0], [-4.416, 4.319, 7.0], [-7.065, 8.062, 7.0], [-1.766, 12.093, 7.0], [3.532, 4.607, 7.0], [-5.299, 13.244, 7.0], [0.0, 5.758, 7.0], [5.299, 9.789, 7.0], [-3.532, 6.91, 7.0], [1.766, 10.941, 7.0], [-9.273, 7.342, 7.104], [-3.974, 11.373, 7.104], [1.325, 3.887, 7.104], [-7.506, 12.524, 7.104], [-2.208, 5.039, 7.104], [3.091, 9.07, 7.104], [-5.74, 6.19, 7.104], [-0.442, 10.221, 7.104]]}, "structure_after_dft": {"cell_A": [[7.065, 9.213, 0.0], [-14.13, 4.607, 0.0], [0.0, 0.0, 29.182]], "symbols": ["Ge", "Ge", "S", "S", "Ge", "Ge", "S", "S", "Ge", "Ge", "S", "S", "Ge", "Ge", "S", "S", "Ge", "Ge", "S", "S", "Ge", "Ge", "S", "S", "Ge", "Ge", "S", "S", "Ge", "Ge", "S", "S", "Ge", "Ge", "S", "S", "Ge", "Ge", "S", "S", "Si", "Si", "Si", "Si", "Si", "Si", "Si", "Si", "Si", "Si", "Si", "Si", "Si", "Si", "Si", "Si", "Ni", "Ni", "Ni", "Ni", "Ni", "Ni", "Ni", "Ni", "Si", "Si", "Si", "Si", "Si", "Si", "Si", "Si", "Si", "Si", "Si", "Si", "Si", "Si", "Si", "Si", "Ni", "Ni", "Ni", "Ni", "Ni", "Ni", "Ni", "Ni", "Si", "Si", "Si", "Si", "Si", "Si", "Si", "Si", "Si", "Si", "Si", "Si", "Si", "Si", "Si", "Si", "Ni", "Ni", "Ni", "Ni", "Ni", "Ni", "Ni", "Ni", "Si", "Si", "Si", "Si", "Si", "Si", "Si", "Si", "Si", "Si", "Si", "Si", "Si", "Si", "Si", "Si", "Ni", "Ni", "Ni", "Ni", "Ni", "Ni", "Ni", "Ni", "Si", "Si", "Si", "Si", "Si", "Si", "Si", "Si", "Si", "Si", "Si", "Si", "Si", "Si", "Si", "Si", "Ni", "Ni", "Ni", "Ni", "Ni", "Ni", "Ni", "Ni", "Si", "Si", "Si", "Si", "Si", "Si", "Si", "Si", "Si", "Si", "Si", "Si", "Si", "Si", "Si", "Si", "Ni", "Ni", "Ni", "Ni", "Ni", "Ni", "Ni", "Ni"], "positions_A": [[-20.684, 14.142, 19.012], [-19.073, 16.945, 21.842], [-20.708, 15.338, 21.161], [-18.955, 17.838, 19.606], [-17.183, 14.626, 19.403], [-15.497, 17.087, 21.98], [-17.23, 15.438, 21.723], [-15.466, 17.734, 19.598], [-17.178, 19.444, 19.481], [-15.422, 21.64, 22.092], [-17.204, 20.051, 21.854], [-15.495, 22.103, 19.686], [-13.68, 14.821, 19.526], [-11.902, 17.145, 22.046], [-13.694, 15.513, 21.858], [-11.891, 17.704, 19.676], [-13.666, 19.337, 19.431], [-11.9, 21.596, 22.13], [-13.675, 20.007, 21.845], [-11.781, 22.078, 19.758], [-10.128, 9.942, 19.098], [-8.274, 12.294, 21.81], [-10.088, 10.813, 21.392], [-8.367, 13.254, 19.64], [-10.129, 14.862, 19.485], [-8.327, 17.163, 22.09], [-10.109, 15.556, 21.839], [-8.317, 17.8, 19.734], [-10.112, 19.399, 19.459], [-8.324, 21.654, 22.129], [-10.091, 20.023, 21.863], [-8.314, 22.306, 19.8], [-6.596, 14.904, 19.471], [-4.794, 17.124, 22.069], [-6.572, 15.531, 21.839], [-4.843, 17.706, 19.683], [-6.572, 19.426, 19.413], [-4.696, 21.636, 22.001], [-6.522, 20.085, 21.77], [-4.818, 22.442, 19.741], [1.729, 5.066, 16.516], [-0.032, -0.107, 16.532], [-1.807, 6.238, 16.552], [-3.564, 1.073, 16.572], [-5.31, 7.414, 16.549], [-7.102, 2.173, 16.56], [-8.855, 8.502, 16.534], [-10.629, 3.354, 16.523], [0.91, 2.697, 16.55], [-7.927, 11.37, 16.53], [-2.625, 3.824, 16.53], [2.689, 7.881, 16.568], [-6.141, 5.022, 16.541], [-0.857, 8.991, 16.532], [-9.685, 6.146, 16.582], [-4.359, 10.197, 16.547], [-1.324, 1.871, 16.489], [3.985, 5.877, 16.659], [-4.877, 3.032, 16.521], [0.457, 7.032, 16.524], [-8.386, 4.164, 16.554], [-3.095, 8.216, 16.489], [-11.917, 5.329, 16.504], [-6.631, 9.402, 16.612], [4.416, 7.198, 14.695], [-11.481, 6.622, 14.695], [0.883, 8.35, 14.695], [-0.883, 3.167, 14.695], [-2.649, 9.501, 14.695], [-4.416, 4.319, 14.695], [-6.182, 10.653, 14.695], [-7.948, 5.47, 14.695], [-10.598, 9.213, 14.695], [-5.299, 13.244, 14.695], [0.0, 5.758, 14.695], [5.299, 9.789, 14.695], [-3.532, 6.91, 14.695], [1.766, 10.941, 14.695], [-7.065, 8.062, 14.695], [-1.766, 12.093, 14.695], [1.325, 3.887, 14.517], [-7.506, 12.524, 14.517], [-2.208, 5.039, 14.517], [3.091, 9.07, 14.517], [-5.74, 6.19, 14.517], [-0.442, 10.221, 14.517], [-9.273, 7.342, 14.517], [-3.974, 11.373, 14.517], [7.065, 9.213, 12.704], [-8.831, 8.638, 12.704], [3.532, 10.365, 12.704], [1.766, 5.182, 12.704], [0.0, 11.517, 12.704], [-1.766, 6.334, 12.704], [-3.532, 12.668, 12.704], [-5.299, 7.486, 12.704], [-7.948, 11.229, 12.704], [-9.714, 6.046, 12.704], [2.649, 7.774, 12.704], [0.883, 2.591, 12.704], [-0.883, 8.926, 12.704], [-2.649, 3.743, 12.704], [-4.416, 10.077, 12.704], [-6.182, 4.895, 12.704], [3.974, 5.902, 12.784], [-11.922, 5.326, 12.784], [0.442, 7.054, 12.784], [-1.325, 1.872, 12.784], [-3.091, 8.206, 12.784], [-4.857, 3.023, 12.784], [-6.623, 9.357, 12.784], [-8.39, 4.175, 12.784], [-11.481, 6.622, 10.867], [-6.182, 10.653, 10.867], [-0.883, 3.167, 10.867], [4.416, 7.198, 10.867], [-4.416, 4.319, 10.867], [0.883, 8.35, 10.867], [-7.948, 5.47, 10.867], [-2.649, 9.501, 10.867], [-5.299, 13.244, 10.867], [-7.065, 8.062, 10.867], [5.299, 9.789, 10.867], [-10.598, 9.213, 10.867], [1.766, 10.941, 10.867], [0.0, 5.758, 10.867], [-1.766, 12.093, 10.867], [-3.532, 6.91, 10.867], [-7.506, 12.524, 10.797], [-9.273, 7.342, 10.797], [3.091, 9.07, 10.797], [1.325, 3.887, 10.797], [-0.442, 10.221, 10.797], [-2.208, 5.039, 10.797], [-3.974, 11.373, 10.797], [-5.74, 6.19, 10.797], [-8.831, 8.638, 8.893], [-3.532, 12.668, 8.893], [1.766, 5.182, 8.893], [-7.065, 13.82, 8.893], [-1.766, 6.334, 8.893], [3.532, 10.365, 8.893], [-5.299, 7.486, 8.893], [0.0, 11.517, 8.893], [-9.714, 6.046, 8.893], [-4.416, 10.077, 8.893], [0.883, 2.591, 8.893], [-7.948, 11.229, 8.893], [-2.649, 3.743, 8.893], [2.649, 7.774, 8.893], [-6.182, 4.895, 8.893], [-0.883, 8.926, 8.893], [-11.922, 5.326, 9.044], [-6.623, 9.357, 9.044], [-1.325, 1.872, 9.044], [3.974, 5.902, 9.044], [-4.857, 3.023, 9.044], [0.442, 7.054, 9.044], [-8.39, 4.175, 9.044], [-3.091, 8.206, 9.044], [-6.182, 10.653, 7.049], [-7.948, 5.47, 7.049], [4.416, 7.198, 7.049], [-11.481, 6.622, 7.049], [0.883, 8.35, 7.049], [-0.883, 3.167, 7.049], [-2.649, 9.501, 7.049], [-4.416, 4.319, 7.049], [-7.065, 8.062, 7.049], [-1.766, 12.093, 7.049], [3.532, 4.607, 7.049], [-5.299, 13.244, 7.049], [0.0, 5.758, 7.049], [5.299, 9.789, 7.049], [-3.532, 6.91, 7.049], [1.766, 10.941, 7.049], [-9.273, 7.342, 7.102], [-3.974, 11.373, 7.102], [1.325, 3.887, 7.102], [-7.506, 12.524, 7.102], [-2.208, 5.039, 7.102], [3.091, 9.07, 7.102], [-5.74, 6.19, 7.102], [-0.442, 10.221, 7.102]]}}], "notes_on_the_results": {"notes": ["in the first cell, the atoms of the sheet's lowest plane lie from 2.46 to 2.99 Å over the contact's top plane, and the barriers are means over places that differ by up to 0.18 eV", "in the second cell, the atoms of the sheet's lowest plane lie from 2.47 to 2.98 Å over the contact's top plane, and the barriers are means over places that differ by up to 0.16 eV", "some of the sheet's atoms lie about a bond's length from the contact's, so mixed states may lie in its gap"]}, "run_times": ["starting structure from the learned potential PET-MAD, 2 runs (160 to 184 atoms): 173 to 185 s each on 16 vCPUs (AMD EPYC).", "r²SCAN+rVV10 relaxation in our DFT code, 2 runs (160 to 184 atoms): 635 to 898 s each on 60 vCPUs (Intel Xeon).", "r²SCAN+rVV10 single point in our DFT code, 2 runs (160 to 184 atoms): 232 to 253 s each on 60 vCPUs (Intel Xeon).", "r²SCAN+rVV10 single points on the whole and its two parts in our DFT code, 2 runs (160 to 184 atoms): 355 to 520 s each on 60 vCPUs (AMD EPYC, Intel Xeon)."]}